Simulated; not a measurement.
{"formula": "La6CBi3", "space_group": "P2_1/c", "property": "relaxed structure and formation energy", "method": {"name": "r²SCAN+rVV10", "program": "dft"}, "notes": ["A learned potential took the relaxation's first steps, and DFT finished it. No distortion of lower symmetry was looked for, except any that an order of spins or orbitals brings, so the crystal may be unstable against one.", "The values with spin–orbit coupling rest on a further run, with no atom moved and the spins started along c. All the others leave it out.", "The hull is built from a list of measured and predicted phases of these elements, in the same method. Most of those were relaxed by a learned potential and then loosely by DFT, which in a few left the potential's cell as it was.", "Without spin–orbit coupling, which lowers free atoms of Tl, Pb, Bi and Po, the cohesive energy is too high.", "The states at the Fermi level are averaged over about 0.1 eV.", "A label such as La1 counts that element's sites, in the structure's order.", "Our list of phases has no other structure of this formula, so none was compared.", "r²SCAN+rVV10 can give a metal moments that are too large, or that the real one lacks, and can choose the wrong order."], "structure": {"cell": {"a": 6.961, "b": 8.545, "c": 13.104, "beta": 122.6}, "sites": [["La", "4e", 0.0906, 0.0388, 0.223], ["La", "4e", 0.1839, 0.7208, 0.0551], ["La", "4e", 0.3778, 0.1538, 0.0493], ["C", "2a", 0, 0, 0], ["Bi", "2d", 0.5, 0, 0.5], ["Bi", "4e", 0.3169, 0.1099, 0.74]], "relaxed_in": "r²SCAN+rVV10", "before_relaxation": {"source": "a calculated one from the Alexandria database", "space_group": "P2_1/c", "cell": {"a": 6.843, "b": 8.68, "c": 13.006, "beta": 121.32}, "sites": [["La", "4e", 0.0976, 0.0427, 0.2237], ["La", "4e", 0.1718, 0.7234, 0.0506], ["La", "4e", 0.3768, 0.1533, 0.048], ["C", "2a", 0, 0, 0], ["Bi", "2d", 0.5, 0, 0.5], ["Bi", "4e", 0.3239, 0.1072, 0.744]]}}, "values": {"formation_energy_eV_per_atom": -0.798, "energy_above_hull_meV_per_atom": 81, "cohesive_energy_eV_per_atom": 4.87, "band_gap_eV": 0.0, "states_at_fermi_level_per_eV_per_atom": 0.58, "unenhanced_sommerfeld_coefficient_mJ_per_K2_per_mol_of_atoms": 1.37, "density_g_per_cm3": 7.45, "volume_Å3_per_atom": 32.83, "magnetic_order": "antiferromagnetic", "kind_of_order_is_decided_in_this_method": true, "net_moment_μB_per_formula_unit": 0.0, "formation_energy_with_spin_orbit_eV_per_atom": -0.79, "band_gap_with_spin_orbit_eV": 0.0, "states_at_fermi_level_with_spin_orbit_per_eV_per_atom": 0.58, "dimensions_of_bonding": 3, "is_polar": false, "nearest_neighbours_Å": {"La–C": 2.62, "La–Bi": 3.2}, "neighbours": {"La1": "1 C at 2.66 Å, 4 Bi (3 at 3.20 to 3.37 and 1 at 4.09 Å) and 4 La at 3.68 to 3.88 Å", "La2": "1 C at 2.62 Å, 4 Bi at 3.26 to 3.67 Å and 4 La at 3.54 to 3.95 Å", "La3": "1 C at 2.69 Å, 4 Bi (3 at 3.24 to 3.41 and 1 at 3.86 Å) and 5 La at 3.54 to 3.95 Å", "C": "6 La (2 at 2.62, 2 at 2.66 and 2 at 2.69 Å) [CLa₆ octahedron, angles 84 to 96°]", "Bi1": "6 La (2 at 3.20, 2 at 3.24 and 2 at 3.26 Å) [octahedron, angles 78 to 102°]", "Bi2": "9 La at 3.30 to 4.09 Å and 1 Bi at 4.09 Å"}, "lowest_mixture_of_other_formulas": [{"formula": "La2Bi", "space_group": "I4/mmm", "share_of_atoms": 0.729, "formation_energy_eV_per_atom": -0.93, "structure_is_from": "the Materials Project"}, {"formula": "La4C7", "space_group": "P2_1/c", "share_of_atoms": 0.157, "formation_energy_eV_per_atom": -0.332, "structure_is_by_analogy": true}, {"formula": "LaBi", "space_group": "Fm-3m", "share_of_atoms": 0.114, "formation_energy_eV_per_atom": -1.305, "structure_is_from": "the Materials Project"}], "energy_above_that_mixture_meV_per_atom": 81}, "notes_on_the_results": {"notes": ["The formation energy is relative to double hcp La, graphite and rhombohedral Bi."], "on_the_method": {"known_error": "On compounds with a large volume per atom in our tests, it missed measured formation enthalpies by 0.06 eV per atom and volumes by 1.7% on average. Its competing phases and elements may have used any of our builds. Put on one zero, their energies agreed within 0.13 meV per atom in nine of ten, but about one magnetic run in fifty ended in another state."}}, "run_times": {"relaxation_and_ground_state": ["The learned potential PET-MAD, first guess at the structure, which DFT may not use (20 atoms): 17 s on 4 vCPUs (AMD EPYC).", "r²SCAN+rVV10 single point, 20 runs: from 18 s (20 atoms, 48 k-points, light settings) to 3.5 min (40 atoms, 24 k-points, spin-polarised, light settings) on 16 vCPUs (Intel Xeon), summing to 35 min.", "r²SCAN+rVV10 relaxation, 4 runs (spin-polarised): from 2.6 min (20 atoms, 72 k-points, 6 steps) to 4.0 min (40 atoms, 80 k-points, 2 steps) on 16 vCPUs (Intel Xeon), summing to 13 min.", "r²SCAN+rVV10 single point with band energies (40 atoms, 80 k-points, bands at 124 k-points, spin-polarised): 11 min on 16 vCPUs (Intel Xeon).", "r²SCAN+rVV10 single point with density of states (40 atoms, 3×3×3 k-mesh, 6×6×6 k-mesh for the density of states, spin-polarised): 5.3 min on 16 vCPUs (Intel Xeon).", "r²SCAN+rVV10+SOC single point with density of states (40 atoms, 3×3×3 k-mesh, 6×6×6 k-mesh for the density of states): 31 min on 16 vCPUs (Intel Xeon).", "Together these used 26 vCPU-hours."]}}